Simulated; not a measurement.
{"formula": "Mn(C4H4N2)2(SeCN)2", "space_group": "C2/m", "property": "refractive index and optical absorption", "method": {"name": "r²SCAN+rVV10 by independent particles, moved to HSE06's gap, without excitons, local fields, phonons or spin–orbit coupling", "program": "dft", "known_error": "We have no test on magnets, and in our tests on 54 other crystals with direct gaps over 1.2 eV, it missed the refractive index measured below the gap by 3% on average."}, "notes": ["The onsets share the error of HSE06's gap. In our tests on eight chalcogenides of divalent manganese, HSE06 missed the measured gap by 0.3 eV on average, and was about 1 eV too narrow in the one oxide.", "The remaining notes are on the crystal's structure and ground state.", "Without a U, the gap in r²SCAN+rVV10 of a compound with moments on an open d shell can be several times too narrow.", "r²SCAN+rVV10 can choose the wrong magnetic order, or give one to a crystal that really has none."], "caution": "Some of these results are doubtful; see the notes after them.", "values": {"refractive_index_at_long_wavelengths": 1.87, "electronic_permittivity": 3.5, "refractive_index_at_589_nm": 1.95, "refractive_index_at_589_nm_by_polarisation": {"at 31° from c": 1.71, "along b": 1.77, "at 58° from a": 2.32}, "birefringence_at_long_wavelengths": 0.51, "birefringence_at_589_nm": 0.614, "abbe_number": null, "onset_of_direct_absorption_at_1_per_μm_eV": 2.52, "onset_above_band_gap_eV": 0.02, "onset_of_direct_absorption_at_10_per_μm_eV": 3.66, "direct_absorption_at_589_nm_per_μm": 0, "efficiency_of_an_ideal_solar_cell_0.5_μm_thick_by_direct_absorption_percent": 10.3}, "structure": {"cell": {"a": 10.308, "b": 10.465, "c": 6.937, "beta": 116.27}, "sites": [["Mn", "2a", 0, 0, 0], ["C", "4i", 0.2017, 0, 0.5041], ["C", "8j", 0.1186, 0.2329, 0.839], ["C", "8j", 0.2113, 0.3257, 0.829], ["N", "4i", 0.0956, 0, 0.3402], ["N", "8j", 0.157, 0.1568, 0.01], ["H", "8j", 0.0119, 0.2187, 0.7079], ["H", "8j", 0.1785, 0.3861, 0.6883], ["Se", "4i", 0.3677, 0, 0.7403]], "relaxed_in": "r²SCAN+rVV10", "starting_structure": "a measured one from the Crystallography Open Database"}, "ground_state": {"method": "r²SCAN+rVV10", "program": "dft", "energy_above_hull_meV_per_atom": 265, "magnetic_order": "antiferromagnetic"}, "notes_on_the_results": {"notes": ["Every transition is moved up by 1.32 eV, which makes the least direct gap 2.51 eV, as in HSE06. That is also its band gap, to within 0.02 eV.", "The transition across r²SCAN+rVV10's least direct gap is weak: its Kane energy 2|p|²/m is 0.09 eV, as a mean over polarisations. The first transition at that point whose mean Kane energy is 1 eV or more lies 2.98 eV higher.", "Some polarisation reaches 1 per μm at 2.51 eV, and at 3.58 eV all of them do, a spread of 1.07 eV. The first polarisation lies at 55° from a and the last at 26° from c, 88° apart. In between, the strongest absorption falls back to 0.58 per μm, at 3.14 eV.", "Up to 10 eV, the mean ε₂, smoothed, has 6 peaks, of which the lowest in energy and the most prominent are 0.41 at 2.7 eV, 1.8 at 3.8 eV, 4.1 at 5.8 eV and 5.7 at 6.7 eV.", "The mean index rises by 0.1571 from 656 to 486 nm, for an Abbe number of 6.1, which doesn't count, since the crystal absorbs at or near those wavelengths.", "Sunlight (AM1.5G) offers 6.2 mA/cm² above the band gap of 2.50 eV, of which a film 500 nm thick on a mirror, with no reflection at its front, absorbs 5.1. With only the radiative loss of a perfect absorber with that gap, a film's efficiency would be 10.3%. That is as uncertain as the absorption near the edge.", "The shift exceeds the gap that it corrects, so the strength of the absorption near the edge is uncertain. Where that absorption is strong, the index is uncertain too, even at long wavelengths. In a magnet one shift for all transitions is crude, and those within an ion's own shell, which colour many such crystals, are missing. Local fields would lower the index and the absorption most for light polarised perpendicular to its layers. In our tests on four layered semiconductors, that index less the one within the layers was 0.2 to 0.6 too high, so a large birefringence may be half the real one, and a small one many times too small or of the wrong sign.", "The remaining notes are on the crystal's structure and ground state.", "Its volume ends 5% smaller than in the measured structure from which it began. The calculation leaves out thermal and zero-point expansion."]}, "run_times": {"this_property": ["HSE06 single point with band energies (54 atoms, 12 k-points, bands at 4 k-points, spin-polarised): 63 s on 32 vCPUs (AMD EPYC).", "r²SCAN+rVV10 single point with independent-particle optics, 2 runs (54 atoms, 60 k-points, spin-polarised): 93 s (1 k-point for the optics, 77 empty bands) and 38 min (159 empty bands) on 16 vCPUs (AMD EPYC).", "Together these used 11 vCPU-hours."]}}